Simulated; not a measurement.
{"formula": "Co6Ge2Si", "space_group": "Amm2", "property": "plasma frequency and Fermi velocity", "method": {"name": "r²SCAN", "program": "The DFT code and BoltzTraP2 26.3.1", "known_error": "In our tests on 28 metals, its plasma frequencies missed the measured ones by 13% in the median and were mostly too high, most of all in the magnets Fe and FeSn, at 1.7 and 2.6 times the measured."}, "notes": ["BoltzTraP2 interpolated the bands from 1196 irreducible k-points. The sums over the Fermi surface are at 300 K, without spin–orbit coupling. The plasma frequency is Drude's, unscreened. All electrons are taken to have one mean free path λ, which isn't calculated. Correlations that make electrons heavier are left out.", "These are the figures of the magnetic order that is given, and can change much with that order.", "The remaining notes are on the crystal's structure and ground state.", "r²SCAN puts the magnetic metals Cr, Fe and Co too low in energy beside many of their compounds, so one that has been made can seem unstable, most of all where that element is among its competing phases.", "r²SCAN can give a metal moments that are too large, or that the real one lacks, and can choose the wrong order."], "caution": "The crystal's structure or ground state is in some doubt; see the notes after the results.", "values": {"plasma_frequency_eV": 2.16, "rms_fermi_velocity_1e5_m_per_s": 2.17, "resistivity_times_mean_free_path_1e-16_ohm_m2": 23.7, "lowest_plasma_frequency_eV": 1.34, "highest_plasma_frequency_eV": 3.23, "resistivity_times_mean_free_path_along_best_axis_1e-16_ohm_m2": 10.7, "resistivity_times_mean_free_path_along_worst_axis_1e-16_ohm_m2": 61.4}, "structure": {"cell": {"a": 2.722, "b": 11.279, "c": 6.668}, "sites": [["Co", "2a", 0, 0, 0], ["Co", "2b", 0.5, 0, 0.3145], ["Co", "4d", 0, 0.1255, 0.5405], ["Co", "4e", 0.5, 0.1831, 0.8803], ["Ge", "4d", 0, 0.1796, 0.1881], ["Si", "2b", 0.5, 0, 0.7184]], "relaxed_in": "r²SCAN", "starting_structure": "a calculated one from the Open Quantum Materials Database"}, "ground_state": {"method": "r²SCAN", "program": "dft", "energy_above_hull_meV_per_atom": 99, "magnetic_order": "antiferromagnetic", "kind_of_order_is_decided_in_this_method": false}, "notes_on_the_results": {"notes": ["The plasma frequency is 3.23 eV along a, 1.34 along c and 1.34 along b, with a root mean square of 2.16. On their own k-mesh, these sums have 0.43 states per eV and atom at the Fermi level.", "The resistivity times λ is 10.7 × 10⁻¹⁶ Ω m² along a, 60.5 along b and 61.4 along c, with a harmonic mean of 23.7.", "The remaining notes are on the crystal's structure and ground state.", "The crystal's relaxation began in space group P-62m with 9 atoms in the primitive cell, and didn't keep that symmetry.", "The magnetic order is undecided, since the lowest states are too close to rank with confidence."]}, "run_times": {"this_property": ["r²SCAN single point with band energies, 11 runs (18 atoms, 576 k-points, spin-polarised): from 79 s (bands at 78 k-points) to 3.8 min (bands at 320 k-points) on 16 vCPUs (AMD EPYC), summing to 26 min.", "BoltzTraP2, band interpolation and Boltzmann transport, 4 runs (18 atoms, 28 bands): from 7 s (78 irreducible k-points) to 14 s (1,196 irreducible k-points) on 4 vCPUs (AMD EPYC), summing to 37 s.", "Together these used 7.0 vCPU-hours."]}}